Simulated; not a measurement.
{"formula": "ZrCuAu", "space_group": "I4mm", "property": "Bader charges", "method": {"name": "r²SCAN, with Bader's analysis of the density", "program": "our DFT code", "known_error": "In our tests on over 100 crystals, our DFT code's and VASP's mean charges of an element differed by 0.01 e in the median, and by about 0.3 e at most, in perchlorates, where our DFT code's match a calculation with all the electrons."}, "notes": ["A Bader charge is not an oxidation state: in a salt it's usually smaller, and in an alloy it also counts how the atoms share the space.", "Our own script averages the atoms' charges, and gives any maximum of the density on a bond between two like atoms of a non-metal or metalloid to those atoms.", "Electrons between the atoms, as in an electride, count as an atom's unless the density has a maximum there.", "The values leave out spin–orbit coupling."], "caution": "The crystal's structure or ground state is in some doubt; see the notes after the results.", "structure": {"cell": {"a": 3.435, "c": 8.697}, "sites": [["Zr", "2a", 0, 0, 0], ["Cu", "2a", 0, 0, 0.3313], ["Au", "2a", 0, 0, 0.6784]], "relaxed_in": "r²SCAN", "starting_structure": "a calculated one from the Open Quantum Materials Database"}, "values": {"mean_charges_e": {"Zr": 1.59, "Cu": -0.4, "Au": -1.19}, "mean_basin_volumes_Å3": {"Zr": 14.1, "Cu": 15.0, "Au": 22.3}}, "ground_state": {"method": "r²SCAN", "program": "our DFT code", "energy_above_hull_meV_per_atom": 61, "magnetic_order": "antiferromagnetic", "kind_of_order_is_decided_in_this_method": false}, "notes_on_the_results": {"notes": ["The remaining notes are on the crystal's structure and ground state.", "The magnetic order is undecided, since the lowest states are too close to rank with confidence. DFT often gives a metal weak moments that the real one lacks, so this one's may not be real."]}, "run_times": {"this_property": ["Our DFT code, r²SCAN single point with Bader charges (6 atoms, 2,000 k-points, spin-polarised): 61 s on 16 vCPUs (AMD EPYC)."]}}